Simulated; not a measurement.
{"material": "amorphous SiO₂/largely crystalline HfO₂ with an oxide layer of 50% Ba and 50% Nb", "family": "dipole layers between amorphous silica and largely crystalline hafnia", "design": {"dopant": "Ba", "codopant": "Nb", "share": 50}, "added_cations_1e14_per_cm2": {"Ba": 3.63, "Nb": 3.63}, "method": "Learned potentials made this structure. NEP89 quenched the two films, and PET-MAD relaxed them, and then, with every mass set to 25 u, melted the middle of the stack at 5000 K, held it at 3200 K for 4.5 ps, cooled it to 1400 K in 9 ps and then to 100 K, and relaxed it. r²SCAN at 500 eV (PAW, Γ point, dipole correction) then relaxed it for up to 12 steps, towards 0.12 eV/Å. Atoms tagged 0 stayed where the potentials put them, and those tagged 2 moved as one body. The undoped stacks' and crystalline oxides' values were calculated beforehand in the DFT code, with the same PAW files. A threshold shift is the vacuum step of a blank, which is the same stack with a layer of HfO₂, less this stack's.", "check_against_measurements": "This method missed its check: for six elements, differences between mean shifts were 0.32 V off, where 0.25 was allowed and predicting no change gives 0.44. That supports a large change's direction, and not its size. The other quantities are unchecked. No measured shift was compared for Ba. No measured shift was compared for Nb.", "limits": "There is no silicon channel, gate metal or fixed charge, and the layer was put at the interface by hand. The potentials have no explicit long-range electrostatics. PET-MAD's energies favour large dipoles more than r²SCAN's do, so it probably exaggerates differences between layers. The slab's free faces can set its gap. The melt's height is fixed by an assumed volume for each oxide, which the added thickness mostly repeats.", "note": "This is one small glass. Its step scatters from glass to glass by 0.6 to 1.2 V, depending on the layer, so only the mean of many is a prediction. A state's shares are as the DFT code divides it among the atoms, and another division would give other shares.", "zero_of_the_shifts": "The blank only adds HfO₂ to HfO₂, which should shift nothing, yet its vacuum step lies 0.26 ± 0.05 V from that of the stack with no layer, for an unknown cause. So the zero of these shifts is unsure by about that much, and those from the blank were mostly more negative than the measured ones.", "threshold_shift_of_all_cells_V": {"mean": -0.804, "standard_error": 0.074, "cells": 128, "mean_from_the_stack_with_no_layer": -0.539}, "r2SCAN": {"vacuum_step_hafnia_less_silica_eV": -1.525, "slab_gap_eV": 3.764, "highest_filled_state_shares": {"O": 0.92, "Si": 0.02, "Hf": 0.02, "Nb": 0.01, "Ba": 0.02}, "lowest_empty_state_shares": {"O": 0.33, "Si": 0.03, "Hf": 0.0, "Nb": 0.63, "Ba": 0.01}, "threshold_shift_V": 0.423, "largest_force_left_eV_per_angstrom": 0.111, "dopants": {"Ba": {"effective_coordination_number": 5.4, "oxygen_bond_angstrom": 2.656, "share_of_its_oxygens_on_Si": 0.44, "share_of_its_oxygens_on_Hf": 0.28}, "Nb": {"effective_coordination_number": 4.31, "oxygen_bond_angstrom": 1.913, "share_of_its_oxygens_on_Si": 0.37, "share_of_its_oxygens_on_Hf": 0.37}}, "Si_O_Si_bridges": 42, "oxygens_on_one_Si": 12, "O_O_bonds": 0}, "structure_from_the_learned_potentials": {"cell_angstrom": [10.5, 10.5, 29.0], "elements": "O Si O Si O O Si Si O Si O Si O O O O Si O O O O Si Si O O O Si O O O O O Si O O O O Si O O O O Si O O Si Si Si O O O Si O O Si O O O O O O Si Si O O O O O Si Si Si Si O O O O O Hf O Hf O Hf O O O O Hf O O O Hf O O O Hf Hf O O O O O Hf O O O Hf O O O O O Hf Hf Hf Hf Hf Hf O O Hf O O O O Hf Hf O Hf O O Hf O Hf O O O O Hf Hf Hf O O O O O Nb Nb O Nb O O O Ba Nb Ba Ba O Ba O O O O O O O O", "tags": "1100011110000011101010000110011010101000100101000000110010011111111111001212111211112212122112111112212212221221121221222122121222221111221212111111111111111111111111", "positions_angstrom": [[0.175, 0.418, 11.96], [7.578, 3.046, 10.836], [5.775, 4.204, 5.299], [0.482, 7.724, 5.943], [7.397, 4.171, 7.309], [2.609, 3.503, 9.637], [5.533, 10.384, 10.773], [0.756, 9.389, 11.695], [6.439, 3.527, 11.924], [7.151, 4.893, 5.862], [1.87, 5.605, 8.178], [2.647, 4.184, 8.188], [4.549, 8.046, 6.2], [10.038, 4.964, 7.174], [6.92, 2.642, 9.407], [8.605, 4.253, 10.711], [5.104, 6.614, 9.783], [0.224, 9.252, 5.398], [8.02, 7.723, 9.498], [6.677, 8.81, 7.313], [4.284, 5.274, 10.168], [1.114, 0.074, 5.851], [10.056, 5.0, 5.543], [2.691, 8.866, 8.104], [0.391, 0.531, 7.219], [0.331, 3.104, 18.229], [3.083, 4.417, 10.873], [0.072, 7.45, 7.518], [1.223, 1.496, 5.07], [10.221, 6.162, 9.693], [0.278, 2.924, 11.261], [8.544, 4.627, 5.038], [3.185, 9.115, 9.613], [0.797, 4.043, 5.062], [3.734, 3.444, 11.974], [3.434, 2.932, 5.354], [6.783, 10.076, 9.731], [5.918, 7.465, 6.832], [4.088, 4.281, 7.453], [10.306, 6.548, 5.06], [1.186, 8.844, 13.124], [8.363, 1.619, 7.404], [0.286, 5.98, 8.199], [8.403, 1.785, 11.487], [2.669, 10.062, 5.904], [5.761, 7.751, 12.523], [9.507, 0.617, 8.026], [7.537, 9.067, 8.659], [5.611, 6.534, 8.124], [2.092, 7.518, 5.891], [8.942, 9.605, 8.131], [4.738, 3.371, 6.256], [9.199, 6.502, 11.849], [9.932, 1.146, 9.485], [7.131, 2.637, 7.794], [1.788, 3.089, 7.316], [4.438, 7.304, 13.283], [5.706, 2.26, 7.027], [6.842, 6.506, 5.894], [1.298, 6.456, 16.188], [4.016, 7.783, 9.947], [9.969, 1.552, 11.035], [10.473, 6.872, 16.885], [6.076, 6.875, 11.119], [1.795, 5.207, 11.496], [1.984, 9.397, 10.625], [5.588, 9.308, 11.984], [4.232, 10.337, 9.807], [5.102, 2.695, 12.398], [9.27, 7.338, 10.478], [1.808, 2.898, 5.678], [3.081, 8.616, 6.538], [5.681, 3.789, 16.474], [2.061, 8.955, 23.958], [9.098, 2.649, 20.156], [5.561, 8.953, 23.954], [3.823, 8.071, 18.211], [0.293, 6.809, 19.862], [9.079, 7.936, 20.047], [3.812, 2.555, 23.52], [2.984, 1.402, 15.274], [3.86, 1.426, 19.773], [5.596, 7.887, 19.99], [2.021, 9.449, 16.371], [3.814, 4.025, 22.129], [7.313, 4.024, 22.138], [5.576, 4.157, 18.431], [2.07, 6.512, 23.902], [0.272, 0.174, 18.33], [0.311, 4.028, 22.141], [7.31, 2.551, 23.524], [5.774, 1.126, 16.017], [7.226, 0.119, 18.397], [9.06, 6.511, 23.909], [3.777, 6.764, 19.777], [0.421, 1.553, 19.8], [5.569, 0.129, 20.288], [1.909, 5.36, 20.039], [10.233, 5.713, 18.082], [2.065, 3.703, 23.95], [7.315, 1.298, 21.938], [5.518, 9.23, 18.482], [3.819, 6.553, 21.943], [0.304, 1.302, 21.943], [6.559, 6.301, 15.931], [5.564, 5.142, 22.426], [0.309, 9.273, 22.144], [7.314, 6.551, 21.947], [7.697, 2.577, 18.024], [3.81, 9.273, 22.137], [9.059, 3.702, 23.958], [9.073, 4.054, 18.727], [2.229, 4.024, 18.289], [3.812, 7.804, 23.53], [2.134, 9.38, 18.28], [0.311, 7.806, 23.537], [9.061, 5.143, 22.433], [2.086, 0.192, 20.236], [5.562, 1.259, 23.89], [7.311, 7.803, 23.534], [3.81, 1.298, 21.938], [9.026, 0.121, 20.256], [7.313, 9.27, 22.139], [5.563, 6.509, 23.903], [9.029, 9.417, 18.566], [0.31, 2.555, 23.528], [5.637, 2.662, 19.826], [5.562, 10.387, 22.42], [0.313, 6.554, 21.952], [9.059, 8.954, 23.962], [2.06, 10.39, 22.426], [5.559, 3.701, 23.95], [7.318, 6.73, 19.806], [1.975, 7.917, 19.895], [5.061, 2.807, 14.003], [9.104, 5.361, 20.33], [2.059, 1.263, 23.894], [9.06, 10.39, 22.427], [7.328, 1.489, 19.89], [2.064, 5.144, 22.428], [2.189, 2.681, 19.86], [9.057, 1.26, 23.901], [3.842, 2.703, 17.995], [5.581, 5.414, 20.277], [7.434, 8.044, 18.153], [7.516, 1.176, 16.538], [7.274, 7.863, 15.722], [10.065, 8.69, 10.817], [4.08, 2.757, 15.827], [5.878, 8.952, 16.405], [8.58, 10.025, 16.394], [6.933, 7.908, 13.743], [0.405, 0.374, 15.084], [10.27, 4.77, 11.646], [4.05, 9.664, 14.779], [2.099, 6.45, 13.908], [10.116, 4.597, 13.386], [7.451, 4.365, 14.463], [2.722, 3.968, 16.161], [0.162, 8.118, 18.005], [3.884, 5.299, 18.373], [9.166, 7.217, 15.983], [3.886, 0.061, 18.302], [8.512, 2.145, 15.372], [5.355, 1.272, 11.634], [7.362, 5.196, 18.416]]}, "structure_after_r2SCAN": {"cell_angstrom": [10.5, 10.5, 29.0], "elements": "O Si O Si O O Si Si O Si O Si O O O O Si O O O O Si Si O O O Si O O O O O Si O O O O Si O O O O Si O O Si Si Si O O O Si O O Si O O O O O O Si Si O O O O O Si Si Si Si O O O O O Hf O Hf O Hf O O O O Hf O O O Hf O O O Hf Hf O O O O O Hf O O O Hf O O O O O Hf Hf Hf Hf Hf Hf O O Hf O O O O Hf Hf O Hf O O Hf O Hf O O O O Hf Hf Hf O O O O O Nb Nb O Nb O O O Ba Nb Ba Ba O Ba O O O O O O O O", "tags": "1100011110000011101010000110011010101000100101000000110010011111111111001212111211112212122112111112212212221221121221222122121222221111221212111111111111111111111111", "positions_angstrom": [[0.165, 0.376, 11.919], [7.582, 3.026, 10.817], [5.775, 4.204, 5.299], [0.482, 7.724, 5.943], [7.397, 4.171, 7.309], [2.554, 3.47, 9.618], [5.574, 10.283, 10.718], [0.753, 9.365, 11.609], [6.405, 3.456, 11.875], [7.151, 4.893, 5.862], [1.87, 5.605, 8.178], [2.647, 4.184, 8.188], [4.549, 8.046, 6.2], [10.038, 4.964, 7.174], [6.92, 2.627, 9.397], [8.589, 4.247, 10.707], [5.061, 6.533, 9.72], [0.224, 9.252, 5.398], [8.033, 7.713, 9.472], [6.677, 8.81, 7.313], [4.249, 5.197, 10.128], [1.114, 0.074, 5.851], [10.056, 5.0, 5.543], [2.691, 8.866, 8.104], [0.391, 0.531, 7.219], [0.401, 2.297, 17.912], [3.05, 4.361, 10.859], [0.072, 7.45, 7.518], [1.223, 1.496, 5.07], [10.21, 6.126, 9.675], [0.275, 2.911, 11.247], [8.544, 4.627, 5.038], [3.202, 9.054, 9.603], [0.797, 4.043, 5.062], [3.715, 3.349, 11.916], [3.434, 2.932, 5.354], [6.849, 10.094, 9.717], [5.918, 7.465, 6.832], [4.088, 4.281, 7.453], [10.306, 6.548, 5.06], [1.13, 8.749, 13.02], [8.363, 1.619, 7.404], [0.286, 5.98, 8.199], [8.404, 1.776, 11.495], [2.669, 10.062, 5.904], [5.861, 7.564, 12.345], [9.507, 0.617, 8.026], [7.537, 9.067, 8.659], [5.611, 6.534, 8.124], [2.092, 7.518, 5.891], [8.942, 9.605, 8.131], [4.738, 3.371, 6.256], [9.239, 6.513, 11.83], [9.924, 1.154, 9.479], [7.131, 2.637, 7.794], [1.788, 3.089, 7.316], [4.537, 7.083, 13.067], [5.706, 2.26, 7.027], [6.842, 6.506, 5.894], [1.379, 5.688, 15.905], [3.955, 7.681, 9.956], [9.972, 1.543, 11.03], [10.528, 6.079, 16.556], [6.148, 6.754, 10.932], [1.787, 5.164, 11.504], [2.04, 9.426, 10.624], [5.655, 9.163, 11.888], [4.308, 10.217, 9.722], [5.078, 2.575, 12.265], [9.285, 7.313, 10.437], [1.808, 2.898, 5.678], [3.081, 8.616, 6.538], [5.665, 3.283, 16.231], [2.157, 8.13, 23.592], [9.171, 1.857, 19.818], [5.657, 8.128, 23.588], [3.968, 7.314, 17.854], [0.379, 6.011, 19.513], [9.178, 7.146, 19.698], [3.908, 1.73, 23.154], [3.017, 0.877, 14.97], [3.936, 0.633, 19.42], [5.705, 7.09, 19.658], [2.157, 8.648, 15.979], [3.91, 3.2, 21.763], [7.41, 3.199, 21.772], [5.646, 3.398, 18.191], [2.166, 5.687, 23.537], [0.384, -0.6, 17.931], [0.407, 3.203, 21.776], [7.407, 1.726, 23.159], [5.799, 0.654, 15.706], [7.353, -0.625, 18.071], [9.157, 5.686, 23.544], [3.89, 6.024, 19.442], [0.503, 0.739, 19.446], [5.652, -0.69, 19.915], [1.95, 4.553, 19.746], [10.288, 4.918, 17.744], [2.161, 2.879, 23.584], [7.411, 0.474, 21.573], [5.626, 8.488, 18.175], [3.916, 5.728, 21.578], [0.4, 0.477, 21.578], [6.518, 5.863, 15.513], [5.66, 4.317, 22.06], [0.405, 8.448, 21.778], [7.41, 5.726, 21.582], [7.718, 1.827, 17.679], [3.906, 8.448, 21.772], [9.155, 2.877, 23.592], [9.145, 3.254, 18.387], [2.282, 3.269, 18.048], [3.909, 6.979, 23.165], [2.252, 8.572, 17.887], [0.407, 6.982, 23.172], [9.157, 4.318, 22.068], [2.178, -0.634, 19.862], [5.659, 0.434, 23.524], [7.408, 6.978, 23.168], [3.906, 0.473, 21.572], [9.157, -0.67, 19.89], [7.41, 8.446, 21.774], [5.659, 5.684, 23.538], [9.144, 8.635, 18.207], [0.406, 1.73, 23.162], [5.722, 1.85, 19.542], [5.658, 9.562, 22.055], [0.41, 5.729, 21.586], [9.155, 8.129, 23.596], [2.156, 9.565, 22.061], [5.655, 2.876, 23.585], [7.43, 5.953, 19.447], [2.076, 7.106, 19.498], [5.057, 2.485, 13.855], [9.196, 4.559, 19.976], [2.156, 0.438, 23.529], [9.156, 9.566, 22.062], [7.424, 0.729, 19.553], [2.16, 4.319, 22.062], [2.259, 1.859, 19.562], [9.154, 0.435, 23.535], [3.937, 1.982, 17.722], [5.704, 4.625, 19.937], [7.51, 7.305, 17.825], [7.518, 0.357, 16.227], [7.426, 7.341, 15.409], [10.107, 8.664, 10.697], [4.092, 2.228, 15.591], [6.098, 8.545, 16.122], [8.688, 9.207, 16.077], [7.07, 7.669, 13.492], [0.511, -0.068, 14.977], [10.246, 4.75, 11.667], [4.244, 9.288, 14.545], [2.162, 6.493, 13.803], [10.016, 4.482, 13.377], [7.534, 3.746, 14.471], [2.673, 3.32, 16.005], [0.245, 7.332, 17.66], [3.945, 4.539, 18.12], [9.21, 6.416, 15.675], [3.972, -0.688, 17.91], [8.578, 1.347, 15.152], [5.366, 1.171, 11.521], [7.457, 4.434, 18.058]]}, "run_times": ["melt and quench of 2 cells with the learned potential PET-MAD, 64 runs (166 atoms): 2,887 to 5,037 s each on 4 vCPUs (AMD EPYC, Intel Xeon).", "r²SCAN relaxation, 128 runs (166 atoms): 111 to 1,310 s each on 16 vCPUs (AMD EPYC, Intel Xeon).", "HSE06 single point, 4 runs (166 atoms): 377 to 458 s each on 16 vCPUs (AMD EPYC)."]}